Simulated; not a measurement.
{"formula": "RbNaHg2Br6", "space_group": "R-3", "property": "orbital make-up of the electronic states", "method": {"name": "r²SCAN+rVV10, with Löwdin's projections of the states", "program": "our DFT code", "known_error": "In our tests on 61 crystals, our DFT code and VASP agreed within 0.05 eV on a centre and 1 point on a share nine times in ten, but another choice of orbitals often changes a share by 10 to 60% of itself, and typically moves a centre by 0.1 eV, or by 0.3 for an early metal's d and 0.7 for a metal's p."}, "notes": ["Our DFT code projects the states on free atoms' orbitals, made orthogonal by Löwdin's method, and our own script averages over energy, so counts and shares are approximate.", "A shell's centre is the mean energy of the middle 80% of its filled states, over all its element's atoms, and its marks are the means around their 10% and 90% points. Its count includes its share of the bonds, so a formally empty shell has one too.", "Energies are from the valence-band top, and states are counted down to −17 eV. A shell may have gaps between its marks, so its centre is a mean and needn't be a level. Weight in a distant band can pull a mark far out, and the centre too.", "The shares of the highest filled and the lowest empty state are means over any states that are degenerate with them. Those within 0.3 eV can differ, since a flatter band nearby can outweigh that state.", "These states are calculated without spin–orbit coupling, which would split Br 4p, Hg 5d and Rb 4p.", "The remaining notes are on the crystal's structure and ground state.", "The gap of a halide in r²SCAN+rVV10 is typically 25 to 35% too narrow, by our tests.", "With spin–orbit coupling a gap in r²SCAN+rVV10 is usually too narrow, so it needn't be nearer the real one than the gap without."], "caution": "Some of these results are doubtful; see the notes after them.", "structure": {"cell": {"a": 7.08, "c": 24.668}, "sites": [["Rb", "3a", 0, 0, 0], ["Na", "3b", 0, 0, 0.5], ["Hg", "6c", 0, 0, 0.168], ["Br", "18f", -0.0003, 0.343, 0.4348]], "relaxed_in": "r²SCAN+rVV10", "starting_structure": "a calculated one from the Alexandria database"}, "values": {"filled_shells": {"Rb 4p": {"electrons_per_atom": 6.0, "centre_eV": -9.42, "lower_mark_eV": -9.4, "upper_mark_eV": -9.4}, "Hg 5d": {"electrons_per_atom": 10.0, "centre_eV": -5.36, "lower_mark_eV": -5.6, "upper_mark_eV": -4.2}, "Br 4p": {"electrons_per_atom": 5.6, "centre_eV": -1.3, "lower_mark_eV": -3.3, "upper_mark_eV": -0.2}}, "shares_within_0.3_eV_of_the_valence_band_top_percent": {"Br 4p": 90, "Hg 5d": 9, "the rest": 1}, "shares_within_0.3_eV_of_the_conduction_band_bottom_percent": {"Br 4p": 33, "the rest": 67}, "shares_of_the_highest_filled_state_percent": {"Br 4p": 91, "Hg 5d": 9}, "shares_of_the_lowest_empty_state_percent": {"Br 4p": 28, "the rest": 72}}, "ground_state": {"method": "r²SCAN+rVV10", "program": "our DFT code", "energy_above_hull_meV_per_atom": 47, "magnetic_order": "none"}, "notes_on_the_results": {"notes": ["The highest energy at which Rb 4p holds most of the states is −9.39 eV, and the next band begins 3.70 eV above that.", "The rest of the states lies in shells that aren't named, such as most elements' outer s, or in no orbital, as between the atoms. At the conduction-band bottom it is so large that the named shells are a poor description. Most metals' empty p shells aren't projected on, so their neighbours' counts and shares take in part of that weight.", "The remaining notes are on the crystal's structure and ground state.", "The crystal's relaxation moved far from the starting structure."]}, "run_times": {"this_property": ["Our DFT code, r²SCAN+rVV10 single point with density of states (10 atoms, 5×5×5 k-mesh, 10×10×10 k-mesh for the density of states): 38 s on 16 vCPUs (Intel Xeon)."]}}